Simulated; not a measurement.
{"formula": "RhSbSe", "space_group": "P2_13", "property": "electronic permittivity and Born charges", "method": {"name": "HSE06 perturbation theory, with the ions held, on the structure from r²SCAN", "program": "dft", "known_error": "In our tests of HSE06 on 19 crystals without moments, the electronic permittivity was typically 2% from the measured one, and at worst 35% too low."}, "notes": ["Those differ slightly, which adds to the error of any difference between the runs, and can by itself fail a check.", "The indices and the reflectance, at normal incidence, hold well below the gap and above the vibrations, and the polarisability is by Clausius and Mossotti's relation.", "Tensors have x along a and y in the plane of a and b, and a Born tensor is that of the atom at its site's listed position, with a row for each direction of the field.", "The structure's stability wasn't tested in HSE06.", "The values leave out spin–orbit coupling."], "caution": "Some of these results are doubtful; see the notes after them.", "structure": {"cell": {"a": 6.224}, "sites": [["Rh", "4a", 0.2539, 0.2539, 0.2539], ["Sb", "4a", 0.6271, 0.6271, 0.6271], ["Se", "4a", 0.8713, 0.8713, 0.8713]], "relaxed_in": "r²SCAN", "starting_structure": "a calculated one from the Materials Project"}, "values": {"electronic_permittivity": 17.5, "refractive_index": 4.19, "principal_refractive_indices": [4.187, 4.187, 4.187], "birefringence": 0.0, "reflectance_below_the_gap": 0.378, "electronic_polarisability_Å3_per_formula_unit": 12.2, "electronic_permittivity_tensor": [[17.5, 0, 0], [0, 17.5, 0], [0, 0, 17.5]], "born_charges_e": [{"site": "Rh", "mean": -3.1, "tensor": [[-3.1, -0.61, -0.98], [-0.98, -3.1, -0.61], [-0.61, -0.98, -3.1]]}, {"site": "Sb", "mean": 3.49, "tensor": [[3.49, 0.38, 0.27], [0.27, 3.49, 0.38], [0.38, 0.27, 3.49]]}, {"site": "Se", "mean": -0.39, "tensor": [[-0.39, -0.17, 0.74], [0.74, -0.39, -0.17], [-0.17, 0.74, -0.39]]}]}, "ground_state": {"method": "r²SCAN", "program": "dft", "energy_above_hull_meV_per_atom": 0, "magnetic_order": "none"}, "notes_on_the_results": {"notes": ["The field's k-mesh was a little too coarse. So HSE06's response is corrected by two thirds of the change that r²SCAN shows from that mesh to a converged one, since HSE06's electronic permittivity changed by about that share in our tests. Uncorrected, the mean electronic permittivity is 17.31.", "Where the gap without exact exchange is narrow or closed, as it is here, HSE06's electronic permittivity can be far off.", "The remaining notes are on the crystal's structure and ground state.", "Without spin–orbit coupling, a narrow gap in r²SCAN of a compound of Sb, Te, Hg or Tl can be too wide as well as too narrow."]}, "run_times": {"this_property": ["HSE06 single point (12 atoms, 32 k-points): 23 s on 16 vCPUs (AMD EPYC).", "HSE06 DFPT permittivity and Born charges with their ground state (12 atoms, 32 k-points): 6.5 min on 16 vCPUs (AMD EPYC).", "HSE06 DFPT permittivity and Born charges with their ground state (12 atoms, 128 k-points): 14 min on 32 vCPUs (AMD EPYC).", "r²SCAN DFPT permittivity and Born charges with their ground state (12 atoms, 32 k-points): 2.6 min on 4 vCPUs (AMD EPYC).", "r²SCAN DFPT permittivity and Born charges with their ground state (12 atoms, 128 k-points): 1.7 min on 16 vCPUs (AMD EPYC).", "r²SCAN DFPT permittivity and Born charges with their ground state (12 atoms, 5×5×5 k-mesh, further k-points of its own for the field's response): 32 s on 16 vCPUs (AMD EPYC).", "Together these used 9.8 vCPU-hours."]}}